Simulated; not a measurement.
{"layers_of": "NO", "formula": "NO", "series": "Only the coverage changes.", "face": "Ru(10-11)", "about": "Part of a network of reactions for the thermal atomic layer deposition of Ru on itself. The slab was cut from the crystal at rev-vdW-DF2's lattice (a = 2.711, c = 4.276 Å), and is 6.5 Å thick, with its lowest 50% of atoms held. In rev-vdW-DF2 its surface energy is 10% above that of the lowest face that was tried, (0001). In rev-vdW-DF2's tests of this slab with Cl, CO and an adatom, a finer k-mesh than the energies' moved an energy of adsorption by up to 0.02 eV (1.0%), a wider cell (where the site was the same) by 0.008 eV (0.4%), and more held layers by 0.09 eV (4.8%), where the percentages are of those energies' mean size.", "method": "Plane-wave PAW DFT in our DFT code. rev-vdW-DF2 made the structures and vibrations, from starts that learned potentials proposed, and r²SCAN+rVV10, optB88-vdW and RPBE are single points on those structures. optB88-vdW is close kin to rev-vdW-DF2, so their agreement shows little. RPBE has no dispersion, so it binds large fragments too weakly, to the slab and to each other. A star marks what is adsorbed. Energies are electronic, with no zero-point energy unless they say so. PET-MAD ran with D3 dispersion. The slab is Ru56, with its lowest 28 atoms held, in a cell of 0.93 nm² by 22.5 Å, with a dipole correction. Its k-mesh is 2×2 shifted for structures and 3×3 for energies, which are extrapolated from a Gaussian smearing of 0.2 eV. Each energy had a search for lower electronic states. rev-vdW-DF2's also tested for a magnet, and the other methods have spin only where it found one. Each layer is the lowest that was found with every copy whole and touching the slab, and with no atom of the slab over about 1.8 Å from its site. It has to repeat with the cell, so an order that doesn't fit is missed. Copies may not come within bonding distance, of about 1.25 single bonds, except by metal, Si or B atoms, or as bare P. Nothing here tests a layer against breaking up, or against a compound of the film.", "known_errors": ["Against 9 binding energies of H, O and small molecules on Ru, Rh and Ir, derived from measurements, the mean absolute error was 0.33 eV (29% of the mean size) in rev-vdW-DF2, 0.49 (43%) in r²SCAN+rVV10, 0.33 (29%) in optB88-vdW and 0.29 (25%) in RPBE. In rev-vdW-DF2, all of them were too strong. RPBE's error is mostly that of NH₃ and two alkanes, which it binds too weakly or not at all. In rev-vdW-DF2, 7 differences between them of over 0.2 eV (0.61 on average) were 25% off, and 100% had the right sign. So rev-vdW-DF2 missed our pass mark (0.2 eV and 25%, with differences under 50% off and 85% right in sign). Trends between faces are barely tested. No measured case had a halogen, a precursor or a large ligand, or was on Mo or a compound.", "Against the 7 densest layers seen in vacuum on Ru and Rh, the mean absolute error was 0.10 of a layer (17% of the mean size) in rev-vdW-DF2, 0.14 (23%) in r²SCAN+rVV10, 0.10 (17%) in optB88-vdW and 0.08 (14%) in RPBE. Ours end where one more molecule binds by under 30 kT, partly at assumed temperatures, and Cl's and Br's were 56% and 31% too dense in rev-vdW-DF2, though slow sticking may limit the measured ones. Against 2 measured falls of binding with coverage on Ru, the mean absolute error was 0.18 eV (41% of the mean size) in rev-vdW-DF2, 0.15 (34%) in r²SCAN+rVV10, 0.18 (40%) in optB88-vdW and 0.07 (16%) in RPBE. So rev-vdW-DF2 met our pass mark (20% in the layers, and 0.2 eV and 50% in the falls). No measured case was of a large ligand, or on Mo or a compound.", "For 42 random fragments and faces, a search twice as long from another seed differed by 0.010 eV a copy on average over 216 counts (4% of their mean change with coverage), and 0.24 at worst, where no atom of the slab had moved by over 0.8 Å. Where one had, it was 0.037 eV a copy on average over 69 counts (11% of their mean change with coverage), and 0.23 at worst.", "In 54 random cases with no spin in the narrower cells, VASP's r²SCAN+rVV10 gave the changes in a copy's mean energy with coverage within 0.011 eV of this program's on average (2.4% of their mean size), and 0.05 eV at worst."], "search": "At each count the learned potential PET-MAD began 48 to 96 relaxations, of ordered and random arrangements and of changes to the lowest. Another learned potential also ranked the lowest, with short anneals. DFT relaxed up to 5 of each count, and a lower one may exist.", "reaction": "NO(g) → NO*", "how_to_read": "A further copy's energy is the mean for those added since the row before. Structures have z from the clean slab's highest atom. Only the last listed copy vibrates, with everything else still, and it needn't be a typical one.", "clean_face_in_rev-vdW-DF2": {"sides_Å": [[9.76, 0.0], [-4.88, 9.49]], "repeats_of_its_smallest_cell": 7, "work_function_eV": 5.2, "highest_atoms_Å": "Ru 1.23 8.14 -2.28; Ru 1.23 5.43 -2.28; Ru 6.10 6.79 -2.28; Ru 1.23 2.72 -2.28; Ru 6.10 4.07 -2.28; Ru 1.23 0.01 -2.28; Ru 6.10 1.36 -2.28; Ru 3.48 6.78 -1.94; Ru 3.48 4.07 -1.94; Ru -1.40 5.43 -1.94; Ru 3.48 1.36 -1.94; Ru -1.40 2.72 -1.94; Ru -1.40 8.14 -1.94; Ru 8.35 0.00 -1.94; Ru 0.13 6.78 -0.28; Ru 0.13 4.07 -0.28; Ru 5.01 5.43 -0.28; Ru 0.13 1.36 -0.29; Ru 5.01 2.72 -0.28; Ru 5.01 8.14 -0.29; Ru 5.01 0.01 -0.28; Ru 2.35 8.14 0.00; Ru 2.35 5.43 0.00; Ru -2.53 6.78 0.00; Ru 2.35 2.72 0.00; Ru 7.22 4.07 0.00; Ru 2.35 0.01 0.00; Ru 7.22 1.36 0.00"}, "layers": [{"copies": 1, "per_nm²": 1.1, "each_further_copy_eV": {"rev-vdW-DF2": -3.06, "r²SCAN+rVV10": -3.19, "optB88-vdW": -2.99, "RPBE": -2.15, "range": "1.04 eV, 37% of their mean size (0.20 eV without RPBE)", "signs": "agree"}, "in_rev-vdW-DF2": {"copies_by_their_bonds": {"N to 2 Ru; O to 2 Ru": 1}, "bonds_to_the_slab_Å": {"N–Ru": "1.96", "O–Ru": "2.14 to 2.15"}, "mean_bader_charge_e": -0.97, "work_function_eV": 5.35, "largest_move_of_a_slab_atom_Å": 0.11, "the_last_copy's_wavenumbers_cm-1": "279 318 357 473 514 754", "structure_Å": "N 3.07 1.36 1.23; O 4.45 1.36 1.31"}}, {"copies": 3, "per_nm²": 3.2, "each_further_copy_eV": {"rev-vdW-DF2": -3.07, "r²SCAN+rVV10": -3.2, "optB88-vdW": -3.0, "RPBE": -2.18, "range": "1.02 eV, 36% of their mean size (0.20 eV without RPBE)", "signs": "agree"}, "mean_of_all_copies_eV": {"rev-vdW-DF2": -3.07, "r²SCAN+rVV10": -3.2, "optB88-vdW": -2.99, "RPBE": -2.17}, "in_rev-vdW-DF2": {"copies_by_their_bonds": {"N to 2 Ru; O to 2 Ru": 3}, "bonds_to_the_slab_Å": {"N–Ru": "1.94 to 1.98", "O–Ru": "2.10 to 2.15"}, "to_the_nearest_other_copy_Å": "4.08 to 4.15", "mean_bader_charge_e": -0.95, "work_function_eV": 5.64, "largest_move_of_a_slab_atom_Å": 0.12, "the_last_copy's_wavenumbers_cm-1": "270 324 371 473 513 756", "structure_Å": "N 3.81 6.17 1.17; O 3.81 7.52 1.40; N -1.06 6.05 1.17; O -1.06 4.69 1.38; N 3.81 0.72 1.17; O 3.82 2.09 1.36"}}, {"copies": 4, "per_nm²": 4.3, "each_further_copy_eV": {"rev-vdW-DF2": -2.94, "r²SCAN+rVV10": -2.97, "optB88-vdW": -2.89, "RPBE": -2.47, "range": "0.50 eV, 18% of their mean size (0.08 eV without RPBE)", "signs": "agree"}, "mean_of_all_copies_eV": {"rev-vdW-DF2": -3.04, "r²SCAN+rVV10": -3.14, "optB88-vdW": -2.97, "RPBE": -2.24}, "in_rev-vdW-DF2": {"copies_by_their_bonds": {"N to 2 Ru; O to 2 Ru": 3, "N to 1 Ru": 1}, "bonds_to_the_slab_Å": {"N–Ru": "1.76 to 1.98", "O–Ru": "2.10 to 2.15"}, "to_the_nearest_other_copy_Å": "3.55 to 3.80", "mean_bader_charge_e": -0.79, "work_function_eV": 5.69, "largest_move_of_a_slab_atom_Å": 0.24, "the_last_copy_is_bonded": "N to 1 Ru", "the_last_copy's_wavenumbers_cm-1": "54 55 407 421 512 1781", "structure_Å": "N 3.81 6.17 1.17; O 3.80 7.53 1.40; N -1.06 6.05 1.17; O -1.07 4.68 1.37; N 3.82 0.71 1.17; O 3.84 2.09 1.36; N 7.52 1.35 1.97; O 7.66 1.35 3.13"}}, {"copies": 7, "per_nm²": 7.6, "each_further_copy_eV": {"rev-vdW-DF2": -2.68, "r²SCAN+rVV10": -2.61, "optB88-vdW": -2.61, "RPBE": -2.17, "range": "0.51 eV, 20% of their mean size (0.07 eV without RPBE)", "signs": "agree"}, "mean_of_all_copies_eV": {"rev-vdW-DF2": -2.88, "r²SCAN+rVV10": -2.91, "optB88-vdW": -2.81, "RPBE": -2.21}, "in_rev-vdW-DF2": {"copies_by_their_bonds": {"N to 2 Ru": 5, "N to 3 Ru": 2}, "bonds_to_the_slab_Å": {"N–Ru": "1.95 to 2.11"}, "to_the_nearest_other_copy_Å": "2.77 to 3.12", "mean_bader_charge_e": -0.46, "work_function_eV": 6.38, "largest_move_of_a_slab_atom_Å": 0.2, "the_last_copy_is_bonded": "N to 2 Ru", "the_last_copy's_wavenumbers_cm-1": "67 220 369 403 537 1599", "structure_Å": "N 0.92 6.00 1.41; O 0.72 6.07 2.58; N 3.91 5.46 1.44; O 4.10 5.52 2.61; N 0.73 2.70 1.20; O 0.64 2.72 2.41; N 1.40 9.39 1.34; O 1.23 9.28 2.54; N -2.39 8.21 1.54; O -2.25 8.34 2.71; N -2.51 5.43 1.63; O -2.51 5.44 2.82; N 7.27 2.66 1.59; O 7.31 2.59 2.78"}}, {"copies": 8, "per_nm²": 8.6, "each_further_copy_eV": {"rev-vdW-DF2": -2.86, "r²SCAN+rVV10": -2.97, "optB88-vdW": -2.79, "RPBE": -1.89, "range": "1.08 eV, 41% of their mean size (0.18 eV without RPBE)", "signs": "agree"}, "mean_of_all_copies_eV": {"rev-vdW-DF2": -2.88, "r²SCAN+rVV10": -2.92, "optB88-vdW": -2.81, "RPBE": -2.17}, "in_rev-vdW-DF2": {"copies_by_their_bonds": {"N to 2 Ru": 5, "N to 3 Ru": 2, "N to 2 Ru; O to 2 Ru": 1}, "bonds_to_the_slab_Å": {"N–Ru": "1.94 to 2.15", "O–Ru": "2.16 to 2.17"}, "to_the_nearest_other_copy_Å": "2.78 to 3.18", "mean_bader_charge_e": -0.49, "work_function_eV": 6.45, "largest_move_of_a_slab_atom_Å": 0.21, "the_last_copy_is_bonded": "N to 2 Ru", "the_last_copy's_wavenumbers_cm-1": "64 182 365 390 467 1604", "structure_Å": "N 1.37 9.40 1.36; O 1.16 9.38 2.55; N 7.29 2.67 1.57; O 7.33 2.60 2.76; N -2.52 5.45 1.63; O -2.55 5.44 2.82; N 3.85 6.14 1.21; O 3.90 7.47 1.45; N 1.00 2.01 1.43; O 0.82 1.94 2.61; N -2.50 8.24 1.56; O -2.46 8.38 2.74; N 0.66 5.48 1.22; O 0.49 5.44 2.42; N 3.92 2.70 1.43; O 4.10 2.66 2.60"}}, {"copies": 9, "per_nm²": 9.7, "each_further_copy_eV": {"rev-vdW-DF2": -2.61, "r²SCAN+rVV10": -2.54, "optB88-vdW": -2.63, "RPBE": -2.26, "range": "0.37 eV, 15% of their mean size (0.09 eV without RPBE)", "signs": "agree"}, "mean_of_all_copies_eV": {"rev-vdW-DF2": -2.85, "r²SCAN+rVV10": -2.88, "optB88-vdW": -2.79, "RPBE": -2.18}, "in_rev-vdW-DF2": {"copies_by_their_bonds": {"N to 2 Ru": 4, "N to 3 Ru": 3, "N to 1 Ru": 2}, "bonds_to_the_slab_Å": {"N–Ru": "1.77 to 2.12"}, "to_the_nearest_other_copy_Å": "2.91 to 3.14", "mean_bader_charge_e": -0.41, "work_function_eV": 6.35, "largest_move_of_a_slab_atom_Å": 0.19, "the_last_copy_is_bonded": "N to 2 Ru", "the_last_copy's_wavenumbers_cm-1": "90 180 378 385 444 1591", "structure_Å": "N 0.72 2.72 1.25; O 0.49 2.72 2.44; N 6.24 5.45 1.37; O 6.00 5.45 2.56; N -0.84 6.72 1.41; O -0.72 6.65 2.59; N 6.24 -0.02 1.37; O 6.00 -0.02 2.56; N 7.24 2.71 1.56; O 7.20 2.72 2.74; N -2.34 9.43 1.94; O -2.30 9.42 3.10; N 2.53 5.49 1.94; O 2.57 5.50 3.10; N 4.04 8.20 1.41; O 4.16 8.28 2.59; N 3.91 2.71 1.41; O 4.08 2.71 2.59"}}, {"copies": 11, "per_nm²": 11.9, "each_further_copy_eV": {"rev-vdW-DF2": -2.2, "r²SCAN+rVV10": -2.29, "optB88-vdW": -2.11, "RPBE": -1.05, "range": "1.24 eV, 65% of their mean size (0.18 eV without RPBE)", "signs": "agree"}, "mean_of_all_copies_eV": {"rev-vdW-DF2": -2.73, "r²SCAN+rVV10": -2.77, "optB88-vdW": -2.67, "RPBE": -1.98}, "in_rev-vdW-DF2": {"copies_by_their_bonds": {"N to 2 Ru": 8, "N to 3 Ru": 3}, "bonds_to_the_slab_Å": {"N–Ru": "1.91 to 2.13"}, "to_the_nearest_other_copy_Å": "2.53 to 2.76", "mean_bader_charge_e": -0.41, "work_function_eV": 6.55, "largest_move_of_a_slab_atom_Å": 0.23, "the_last_copy_is_bonded": "N to 2 Ru", "the_last_copy's_wavenumbers_cm-1": "128 248 375 429 522 1622", "structure_Å": "N 1.33 9.49 1.40; O 1.08 9.49 2.58; N 2.03 3.93 1.58; O 1.87 3.95 2.76; N 2.77 1.35 1.57; O 3.02 1.39 2.73; N -2.12 8.15 1.57; O -1.87 8.11 2.73; N 6.90 5.57 1.59; O 6.75 5.55 2.76; N 4.08 5.41 1.44; O 4.18 5.38 2.61; N 1.31 6.73 1.41; O 1.04 6.73 2.58; N 8.92 1.37 1.41; O 9.08 1.37 2.59; N 4.04 8.13 1.41; O 4.20 8.13 2.59; N 6.19 2.77 1.41; O 5.91 2.77 2.58; N -0.80 4.09 1.44; O -0.70 4.13 2.62"}}, {"copies": 12, "per_nm²": 13.0, "each_further_copy_eV": {"rev-vdW-DF2": -1.68, "r²SCAN+rVV10": -1.77, "optB88-vdW": -1.59, "RPBE": -0.56, "range": "1.21 eV, 86% of their mean size (0.18 eV without RPBE)", "signs": "agree"}, "mean_of_all_copies_eV": {"rev-vdW-DF2": -2.64, "r²SCAN+rVV10": -2.69, "optB88-vdW": -2.58, "RPBE": -1.86}, "in_rev-vdW-DF2": {"copies_by_their_bonds": {"N to 2 Ru": 6, "N to 3 Ru": 5, "N to 1 Ru": 1}, "bonds_to_the_slab_Å": {"N–Ru": "1.77 to 2.26"}, "to_the_nearest_other_copy_Å": "2.50 to 2.85", "mean_bader_charge_e": -0.4, "work_function_eV": 6.5, "largest_move_of_a_slab_atom_Å": 0.2, "the_last_copy_is_bonded": "N to 1 Ru", "the_last_copy's_wavenumbers_cm-1": "94 101 417 442 502 1779", "structure_Å": "N -0.78 6.77 1.40; O -0.64 6.73 2.58; N 4.10 0.02 1.40; O 4.23 0.06 2.58; N 1.57 4.26 1.44; O 1.49 4.30 2.64; N 6.45 2.53 1.44; O 6.37 2.49 2.64; N -3.56 8.14 1.39; O -3.84 8.14 2.56; N 6.51 5.41 1.49; O 6.38 5.39 2.68; N 3.87 2.87 1.45; O 3.92 2.98 2.62; N 1.64 1.38 1.49; O 1.50 1.40 2.68; N -1.01 3.92 1.45; O -0.96 3.82 2.63; N 8.69 1.03 1.39; O 8.76 0.90 2.57; N 3.81 5.76 1.39; O 3.88 5.89 2.57; N 2.26 8.14 1.92; O 2.08 8.14 3.07"}}, {"copies": 14, "per_nm²": 15.1, "each_further_copy_eV": {"rev-vdW-DF2": -1.34, "r²SCAN+rVV10": -1.44, "optB88-vdW": -1.23, "RPBE": 0.02, "range": "1.46 eV, 145% of their mean size (0.21 eV without RPBE)", "signs": "too near zero to tell"}, "mean_of_all_copies_eV": {"rev-vdW-DF2": -2.46, "r²SCAN+rVV10": -2.51, "optB88-vdW": -2.39, "RPBE": -1.59}, "in_rev-vdW-DF2": {"copies_by_their_bonds": {"N to 2 Ru": 7, "N to 3 Ru": 7}, "bonds_to_the_slab_Å": {"N–Ru": "1.97 to 2.25"}, "to_the_nearest_other_copy_Å": "2.58 to 2.59", "mean_bader_charge_e": -0.4, "work_function_eV": 6.42, "largest_move_of_a_slab_atom_Å": 0.23, "the_last_copy_is_bonded": "N to 2 Ru", "the_last_copy's_wavenumbers_cm-1": "173 265 405 497 613 1637", "structure_Å": "N -2.22 8.14 1.63; O -2.24 8.13 2.81; N 0.43 2.71 1.24; O 0.32 2.71 2.44; N 5.31 6.78 1.24; O 5.20 6.78 2.44; N 2.66 1.36 1.62; O 2.64 1.36 2.81; N 2.66 6.78 1.63; O 2.64 6.78 2.81; N 7.54 2.71 1.63; O 7.52 2.71 2.81; N -2.22 5.42 1.62; O -2.24 5.42 2.81; N 2.66 4.07 1.63; O 2.64 4.07 2.81; N 0.43 8.13 1.24; O 0.32 8.13 2.44; N 5.31 1.36 1.24; O 5.20 1.36 2.44; N 5.31 4.07 1.24; O 5.20 4.07 2.44; N 0.43 5.42 1.24; O 0.32 5.42 2.44; N -4.45 9.49 1.24; O -4.55 9.49 2.44; N 7.54 0.00 1.62; O 7.52 0.00 2.80"}}, {"copies": 15, "per_nm²": 16.2, "each_further_copy_eV": {"rev-vdW-DF2": 2.8, "r²SCAN+rVV10": 2.86, "optB88-vdW": 2.92, "RPBE": 4.16, "range": "1.36 eV, 43% of their mean size (0.12 eV without RPBE)", "signs": "agree"}, "mean_of_all_copies_eV": {"rev-vdW-DF2": -2.11, "r²SCAN+rVV10": -2.15, "optB88-vdW": -2.03, "RPBE": -1.21}, "in_rev-vdW-DF2": {"copies_by_their_bonds": {"N to 2 Ru": 10, "N to 3 Ru": 5}, "bonds_to_the_slab_Å": {"N–Ru": "1.93 to 2.23"}, "to_the_nearest_other_copy_Å": "2.24 to 2.61", "mean_bader_charge_e": -0.38, "work_function_eV": 6.28, "largest_move_of_a_slab_atom_Å": 0.35, "the_last_copy_is_bonded": "N to 2 Ru", "the_last_copy's_wavenumbers_cm-1": "321 353 369 490 570 1627", "structure_Å": "N -2.05 8.20 1.62; O -2.01 8.23 2.80; N 0.45 2.75 1.22; O 0.36 2.72 2.42; N 5.53 7.29 1.40; O 5.39 7.40 2.57; N 2.82 1.39 1.58; O 2.90 1.37 2.76; N 2.51 6.89 1.71; O 2.46 6.91 2.88; N 7.70 2.65 1.62; O 7.75 2.62 2.80; N -2.33 5.42 1.72; O -2.43 5.42 2.90; N 2.51 3.96 1.70; O 2.46 3.94 2.88; N 0.45 8.10 1.22; O 0.36 8.13 2.42; N 5.48 1.16 1.23; O 5.35 1.11 2.42; N 5.53 3.56 1.40; O 5.39 3.45 2.56; N 0.35 5.42 1.22; O 0.19 5.42 2.42; N -4.28 9.69 1.23; O -4.40 9.74 2.43; N 2.82 9.46 1.58; O 2.90 9.47 2.76; N 4.26 5.42 1.50; O 4.35 5.42 2.67"}}], "denser_layers": "The search stopped once further copies bound over 3.5 eV more weakly than a lone one on PET-MAD. Beyond 14 in the cell further copies are unbound against NO(g) in every method, so those rows are forced packings. A real layer may saturate well before that.", "whether_the_methods_agree_on_further_copies": {"margin_eV": 0.05, "on_each_member's_sign": {"agree": 9, "disagree": 0, "too_close_to_tell": 1}, "on_each_pair's_order": {"agree": 34, "disagree": 7, "too_close_to_tell": 4}}, "run_times": ["a search for a fragment's layers with the learned potential PET-MAD (88 atoms): 1,462 s on 16 vCPUs (AMD EPYC).", "anneals by molecular dynamics, and relaxations with a learned potential, and not DFT, 10 runs (58 to 86 atoms): 78 to 203 s each on one shared H100.", "relaxations with a learned potential, and not DFT, 10 runs (58 to 86 atoms): 1 to 2 s each on one shared H100.", "rev-vdW-DF2 relaxation of a slab in our DFT code, 41 runs (56 to 86 atoms): 27 to 340 s each on 16 vCPUs (AMD EPYC, Intel Xeon).", "rev-vdW-DF2 single point on a slab in our DFT code, with a search for lower electronic states, 12 runs (56 to 86 atoms): 19 to 954 s each on 16 vCPUs (AMD EPYC, Intel Xeon).", "r²SCAN+rVV10 single point on a slab in our DFT code, with a search for lower electronic states, 11 runs (56 to 86 atoms): 117 to 408 s each on 16 vCPUs (AMD EPYC, Intel Xeon).", "optB88-vdW single point on a slab in our DFT code, with a search for lower electronic states, 11 runs (56 to 86 atoms): 38 to 96 s each on 16 vCPUs (AMD EPYC, Intel Xeon).", "RPBE single point on a slab in our DFT code, with a search for lower electronic states, 11 runs (56 to 86 atoms): 25 to 89 s each on 16 vCPUs (AMD EPYC, Intel Xeon).", "rev-vdW-DF2 force constants of an adsorbate by finite differences in our DFT code, 10 runs (58 to 86 atoms): 102 to 468 s each on 16 vCPUs (AMD EPYC, Intel Xeon)."]}